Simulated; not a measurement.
{"formula": "La2Ni16In", "space_group": "R3m", "property": "magnetic moments under pressure", "method": {"name": "r²SCAN, from cells of slightly less and more volume with the shape and atoms relaxed, at 0 K", "program": "dft", "known_error": "In our tests of r²SCAN on three strongly magnetic metals, the net moment's fall with pressure was within 12% of the measured one in two of them, but three times too small in YFe₂, and in 29 crystals whose d ln m/d ln V was 1 or more, another meta-GGA found no magnetic order in half, and typically differed by a factor of two in the rest."}, "notes": ["The remaining notes are on the crystal's structure and ground state.", "r²SCAN can give a metal moments that are too large, or that the real one lacks, and can choose the wrong order."], "values": {"log_moment_slope_with_log_volume": 2.08, "hydrostatic_bulk_modulus_GPa": 152}, "structure": {"cell": {"a": 8.417, "c": 12.215}, "sites": [["La", "3a", 0, 0, 0], ["La", "3a", 0, 0, 0.3075], ["Ni", "3a", 0, 0, 0.5382], ["Ni", "9b", 0.164, 0.836, 0.4833], ["Ni", "9b", 0.1665, 0.8335, 0.8261], ["Ni", "9b", 0.169, 0.831, 0.141], ["Ni", "18c", -0.0002, 0.2967, 0.6482], ["In", "3a", 0, 0, 0.7389]], "relaxed_in": "r²SCAN", "starting_structure": "a calculated one from the Alexandria database"}, "ground_state": {"method": "r²SCAN", "program": "dft", "energy_above_hull_meV_per_atom": 41, "magnetic_order": "ferromagnetic"}, "notes_on_the_results": {"notes": ["With 2% less and more volume (steps of 0.02 in ln V), and the shape and atoms relaxed, in the same magnetic order, the pressure changes by +3.18 and −2.88 GPa, which is a bulk modulus of 152 GPa. Each 1% of volume changes a by 0.34% and c by 0.32%.", "The integral of the spin density's size, which is 0.49 μB per atom, changes by −3.96% when squeezed and by +4.38% when stretched, so d ln m/d ln V is 2.08. The net moment changes by −0.234 and +0.268 μB per formula unit."]}, "run_times": {"this_property": ["r²SCAN relaxation in a fixed cell, 5 runs (19 atoms, 400 k-points, spin-polarised): from 80 s (1 step) to 3.6 min (4 steps) on 16 vCPUs (Intel Xeon), summing to 12 min."]}}